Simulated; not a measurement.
{"formula": "Ca3RuGa3Ge2", "space_group": "P-62m", "property": "electric field gradients and quadrupole couplings", "method": {"name": "r²SCAN", "program": "dft", "known_error": "In our tests on 74 crystals, 83 quadrupole couplings of various elements lay typically 10% from the measured ones, and within 25% four times in five, though small ones can be far off."}, "notes": ["The gradients are for atoms at rest. Vzz is the tensor's principal value of largest size. A coupling is the size of eQVzz/h, for the isotope's tabulated quadrupole moment Q (Stone, IAEA, INDC(NDS)-0833, 2021)."], "caution": "Some of these results are doubtful; see the notes after them.", "structure": {"cell": {"a": 6.915, "c": 4.343}, "sites": [["Ca", "3f", 0.4171, 0, 0], ["Ru", "1a", 0, 0, 0], ["Ga", "3g", 0.7698, 0, 0.5], ["Ge", "2d", "1/3", "2/3", 0.5]], "relaxed_in": "r²SCAN", "starting_structure": "a calculated one from the Alexandria database"}, "values": {"sites": {"Ca": {"Vzz_1e21_V_per_m2": 1.21, "asymmetry": 0.66, "isotope": "43Ca", "quadrupole_coupling_size_MHz": 1.19, "highest_NQR_line_MHz": 0.244}, "Ru": {"Vzz_1e21_V_per_m2": -11.6, "asymmetry": 0.0, "isotope": "101Ru", "quadrupole_coupling_size_MHz": 129, "highest_NQR_line_MHz": 38.8}, "Ga": {"Vzz_1e21_V_per_m2": -6.6, "asymmetry": 0.3, "Vzz_axis": "along c", "isotope": "69Ga", "quadrupole_coupling_size_MHz": 27.3, "highest_NQR_line_MHz": 13.9}, "Ge": {"Vzz_1e21_V_per_m2": -15.4, "asymmetry": 0.0, "isotope": "73Ge", "quadrupole_coupling_size_MHz": 73.2, "highest_NQR_line_MHz": 12.2}}}, "ground_state": {"method": "r²SCAN", "program": "dft", "energy_above_hull_meV_per_atom": 116, "magnetic_order": "none"}, "notes_on_the_results": {"notes": ["By Löwdin's projections, Ga's p orbital along the axis of Vzz holds 0.82 electrons, and the two across it 0.67 each on average. These counts move charge from anions to cations, so they compare only between sites with like neighbours, and to about 0.03 electron. In our tests an imbalance of under 0.2 electron followed the gradient poorly.", "At Ca, Ru and Ge, a coarser mesh of k-points may change the gradient by up to a quarter, or by 0.04 × 10²¹ V/m² where it is small."]}, "run_times": {"this_property": ["r²SCAN single point with electric field gradients (9 atoms, 2,736 k-points): 24 s on 16 vCPUs (Intel Xeon).", "r²SCAN single point with electric field gradients (9 atoms, 1,215 k-points): 68 s on 4 vCPUs (Intel Xeon).", "r²SCAN single point (9 atoms, 588 k-points): 51 s on 4 vCPUs (Intel Xeon).", "Together these used 14 vCPU-minutes."]}}